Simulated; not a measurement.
{"formula": "GaAl7N8", "space_group": "Cm", "property": "surface energy and band edges", "of": {"face": "(0 0 1)", "terminations": ["GaAlN2, with Al2N2 at 0.91 Å beneath it as cut", "Al2N2, with Al2N2 at 0.89 Å and Al2N2 at 2.67 Å beneath it as cut"]}, "method": {"name": "r²SCAN on a slab, with HSE06 for the band edges that are marked so", "program": "dft", "known_error": "In our tests on ten faces, ionisation energies were on average 0.4 eV off in HSE06 and 0.8 in r²SCAN, and up to 1.1 and 1.7 too low (MgO), and seven faces' affinities 0.3 and 0.4 eV off on average, and up to 0.9 and 1.2; the surface energy is untested."}, "notes": ["The band edges are the crystal's own, and leave out the face's states in the gap, which either side may hold.", "The cut breaks 9.6 Al–N (1.89 Å) and 3.2 Ga–N (1.94 Å) bonds per nm², for the two new faces together.", "The slab's two sides differ, so its energy and stress are their means, and any pair of numbers is in the order of the terminations.", "The slab is bare and stoichiometric. A learned potential (PET-OMat) chose its cut and starting positions, from which r²SCAN relaxed it, with its middle held. A reconstruction may have been missed.", "The remaining notes are on the crystal's structure and ground state.", "The gap in r²SCAN is typically 20 to 30% too narrow, by our tests."], "caution": "Some of these results are doubtful; see the notes after them.", "values": {"mean_surface_energy_J_per_m2": 2.29, "ionisation_energy_eV": [6.24, 6.16], "electron_affinity_eV": [1.77, 1.69], "ionisation_energy_hse06_eV": [6.68, 6.64], "electron_affinity_hse06_eV": [1.46, 1.41], "filled_surface_states_above_valence_top_eV": 0.38, "empty_surface_states_below_conduction_bottom_eV": 1.08, "mean_tensile_surface_stress_averaged_over_directions_N_per_m": -1.8, "outer_atoms_move_out_from_slab_middle_A": [{"Ga": -0.24, "N": -0.07, "Al": -0.27}, {"N": -0.05, "Al": -0.27}]}, "structure": {"cell": {"a": 10.018, "b": 6.231, "c": 7.364, "beta": 132.88}, "sites": [["Ga", "2a", 0, 0, 0], ["Al", "2a", 0.0854, 0, 0.6667], ["Al", "2a", 0.5012, 0, 0.0005], ["Al", "2a", 0.5827, 0, 0.666], ["Al", "4b", 0.2511, 0.2502, 0.5007], ["Al", "4b", 0.3348, 0.2494, 0.1681], ["N", "2a", 0.3109, 0, 0.0007], ["N", "2a", 0.3929, 0, 0.6667], ["N", "2a", 0.8053, 0, 1], ["N", "2a", 0.8928, 0, 0.6602], ["N", "4b", 0.0613, 0.2506, 0.5007], ["N", "4b", 0.1471, 0.2547, 0.1709]], "relaxed_in": "r²SCAN", "starting_structure": "an ordered model of a disordered alloy, made by putting other elements into a structure from the Materials Project or the Crystallography Open Database and relaxing it with the learned potential PET-OMat", "slab": {"atoms": 48, "thickness_A": 16.2, "surface_cell": {"a": 5.9, "b": 5.9, "gamma": 116.2}}}, "ground_state": {"method": "r²SCAN", "program": "dft", "energy_above_hull_meV_per_atom": 3, "magnetic_order": "none"}, "notes_on_the_results": {"notes": ["The surface stress isn't converged with thickness: a thinner slab gives -1.4 N/m."]}, "run_times": {"this_property": ["The learned potential PET-OMat, first guess at the structure, which DFT may not use (16 atoms): 10 s on 4 vCPUs (AMD EPYC).", "The learned potential PET-OMat, screening and relaxations of candidate slabs, 4 runs (at most 128 atoms): from 45 s (1 face) to 7.1 min (14 faces) on 16 vCPUs, summing to 12 min.", "r²SCAN single point, 15 runs: from 11 s (64 atoms, 4 k-points, cell with vacuum) to 3.3 min (80 atoms, 90 k-points, cell with vacuum) on 16 vCPUs (AMD EPYC), summing to 13 min.", "r²SCAN single point, 6 runs: from 11 s (32 atoms, 9 k-points, cell with vacuum) to 34 s (16 atoms, 80 k-points) on 4 vCPUs, summing to 1.8 min.", "r²SCAN relaxation in a fixed cell (32 atoms, 9 k-points, cell with vacuum, 4 steps): 27 s on 4 vCPUs (Intel Xeon 6975P-C).", "r²SCAN relaxation in a fixed cell, 6 runs (cell with vacuum): from 16 s (48 atoms, 9 k-points, 5 steps) to 1.7 min (80 atoms, 42 k-points, 5 steps) on 16 vCPUs (AMD EPYC), summing to 4.0 min.", "r²SCAN single point with band energies, 2 runs (cell with vacuum): 28 s (48 atoms, 16 k-points, bands at 24 k-points) and 57 s (96 atoms, 8 k-points, bands at 17 k-points) on 16 vCPUs (AMD EPYC).", "r²SCAN single point with band energies, 2 runs (16 atoms, bands at 1 k-point): 5 s (45 k-points) and 6 s (32 k-points) on 4 vCPUs (AMD EPYC).", "HSE06 single point (16 atoms, 32 k-points): 20 s on 16 vCPUs (AMD EPYC).", "HSE06 single point, 3 runs (cell with vacuum): from 91 s (32 atoms, 9 k-points) to 20 min (48 atoms, 16 k-points) on 16 vCPUs (AMD EPYC), summing to 33 min.", "Together these used 17 vCPU-hours.", "These runs were for 4 cuts of its faces together."]}}